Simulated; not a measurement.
{"formula": "LiTiF5", "space_group": "C2/c", "property": "spin–orbit splittings at the band edges", "method": {"name": "r²SCAN with spin–orbit coupling", "program": "dft", "known_error": "In our tests on 11 semiconductors with no atom heavier than tellurium, r²SCAN's split-off energies were typically 5% under the measured ones (in Carrier and Wei, arXiv:cond-mat/0403409), while its gaps are usually too narrow, and its spin splittings have had only one test against measurement (Sakano et al., arXiv:1205.3005)."}, "notes": ["The bands, and so the gap, were made self-consistent with spin–orbit coupling, with no atom moved.", "The crystal has an inversion, which with time reversal keeps every level twofold, so no band's spins are split.", "Coordinates of k are in the reciprocal axes of the conventional cell.", "The remaining notes are on the crystal's structure and ground state.", "The gap of a halide in r²SCAN is typically 25 to 35% too narrow, by our tests."], "values": {"r²SCAN_gap_without_the_coupling_eV": 4.74, "r²SCAN_gap_with_the_coupling_eV": 4.73, "valence_top_at": "Γ", "conduction_bottom_at": "zone-boundary point k = (0.5, 0.5, 0)", "valence_spin_splitting_meV": 0, "valence_spin_splitting_coefficient_α_eV_Å": 0, "conduction_spin_splitting_meV": 0, "conduction_spin_splitting_coefficient_α_eV_Å": 0}, "structure": {"cell": {"a": 8.129, "b": 6.733, "c": 7.559, "beta": 118.66}, "sites": [["Li", "4e", 0, 0.4414, 0.25], ["Ti", "4a", 0, 0, 0], ["F", "4e", 0, 0.9296, 0.25], ["F", "8f", 0.0299, 0.2632, 0.4564], ["F", "8f", 0.2445, 0.4653, 0.861]], "relaxed_in": "r²SCAN", "starting_structure": "a calculated one from the Alexandria database"}, "ground_state": {"method": "r²SCAN", "program": "dft", "energy_above_hull_meV_per_atom": 12, "magnetic_order": "none"}, "notes_on_the_results": {"notes": ["Without the coupling, neither edge is a threefold level that lies clear of the other bands, so no split-off energy is given."]}, "run_times": {"this_property": ["r²SCAN+SOC single point with band energies (14 atoms, 63 k-points, with a search for the band edges over many further k-points): 8 s on 16 vCPUs (AMD EPYC)."]}}